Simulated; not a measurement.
{"formula": "HgCdSe2", "space_group": "P-4m2", "property": "lattice thermal conductivity", "of": {"temperature_K": 300}, "method": {"name": "the phonons' Boltzmann equation with three-phonon, four-phonon and isotope scattering, and wave-like tunnelling between branches, on forces from r²SCAN+rVV10", "program": "The DFT code, phono3py 4.13 and FourPhonon 1.3, with our own scripts for the force constants", "known_error": "In our test of r²SCAN near 300 K on 7 crystals with such strongly damped phonons, it was typically a factor of 1.4 from the measured value, and mostly too low."}, "notes": ["Hg and Cd are ordered here on sites with like surroundings, over which a real sample may mix them at random. The conductivity is the ordered model's. Scattering by disorder is left out, so the disordered alloy's may be several times lower, above all where it mixes unlike masses.", "The conductivity is a mean over directions, for the perfect lattice as it is at 0 K, whether or not that survives to this temperature.", "The force constants were fitted to the forces in 128 randomly displaced supercells, without the long-range forces of Born charges, for which the crystal's gap in r²SCAN+rVV10 is too narrow.", "The strongest bonds set the cubic forces' share, which says little of a loosely held atom.", "The carriers' medians are weighted by the heat that each mode carries, and that of the free path needn't be the product of the other two. These medians follow whichever modes still carry the heat, so more scattering can raise them.", "Branches are counted from the lowest at each wavevector.", "The phonons' mesh has 3,757 wavevectors, and a listed mode's share of the heat is that of all its equivalent wavevectors together. The modes nearest Γ also stand for the longer waves that the mesh misses, so their shares, and those of the lowest frequencies, depend on the mesh. The four-phonon rates are sampled at random, so the lifetime and share of a mode that is scattered mostly that way can be far off.", "Tunnelling between branches is in the conductivity, and is left out of the shares of the heat and of the medians.", "Wavevectors q are in the reciprocal axes of the conventional cell.", "The values leave out spin–orbit coupling.", "The remaining notes are on the crystal's structure and ground state.", "With spin–orbit coupling a gap in r²SCAN+rVV10 is usually too narrow, so it needn't be nearer the real one than the gap without."], "caution": "Some of these results are doubtful; see the notes after them.", "values": {"conductivity_W_per_m_K": 0.72, "conductivity_by_axis_W_per_m_K": {"a": 0.8, "b": 0.8, "c": 0.56}, "isotopically_pure_conductivity_W_per_m_K": 0.72, "conductivity_in_100_nm_grains_W_per_m_K": 0.64, "conductivity_by_axis_within_one_100_nm_grain_W_per_m_K": {"a": 0.71, "b": 0.71, "c": 0.49}, "frequency_below_which_heat_is_carried_in_100_nm_grains_cm-1": {"50%": 43, "90%": 101}, "percent_of_heat_by_the_lowest_three_branches_in_100_nm_grains": 36, "lattice_thermal_diffusivity_mm2_per_s": 0.51, "isochoric_heat_capacity_MJ_per_m3_K": 1.4, "heat_carriers": {"median_free_path_nm": 4.8, "median_speed_km_per_s": 1.3, "median_lifetime_ps": 3.2, "percent_of_heat_capacity_that_carries_half_the_heat": 4.0}, "frequency_below_which_heat_is_carried_cm-1": {"50%": 39, "90%": 99}, "percent_of_heat_by_frequency_cm-1": {"0 to 20": 27, "20 to 40": 24, "40 to 60": 14, "60 to 80": 11, "80 to 100": 15, "100 to 120": 6, "over 120": 4}, "percent_of_heat_by_branch": {"1": 16, "2": 20, "3": 6, "4": 14, "5": 37, "6": 4, "7 to 12": 4}, "modes_that_carry_the_most_heat": [{"branch": 1, "at": "q = (1/17, 0, 0)", "equivalent_wavevectors": 4, "frequency_cm-1": 5, "speed_km_per_s": 0.98, "lifetime_ps": 240, "percent_of_heat": 2.6}, {"branch": 2, "at": "q = (1/17, 0, 0)", "equivalent_wavevectors": 4, "frequency_cm-1": 7, "speed_km_per_s": 1.7, "lifetime_ps": 70, "percent_of_heat": 2.3}, {"branch": 1, "at": "q = (1/17, 0, 1/13)", "equivalent_wavevectors": 8, "frequency_cm-1": 7, "speed_km_per_s": 1.1, "lifetime_ps": 80, "percent_of_heat": 1.8}, {"branch": 2, "at": "q = (1/17, 0, 1/13)", "equivalent_wavevectors": 8, "frequency_cm-1": 8, "speed_km_per_s": 1.3, "lifetime_ps": 48, "percent_of_heat": 1.5}, {"branch": 1, "at": "q = (1/17, 1/17, 1/13)", "equivalent_wavevectors": 8, "frequency_cm-1": 8, "speed_km_per_s": 1.4, "lifetime_ps": 44, "percent_of_heat": 1.5}, {"branch": 2, "at": "q = (0, 0, 1/13)", "equivalent_wavevectors": 2, "frequency_cm-1": 7, "speed_km_per_s": 1.5, "lifetime_ps": 92, "percent_of_heat": 1.1}, {"branch": 1, "at": "q = (0, 0, 1/13)", "equivalent_wavevectors": 2, "frequency_cm-1": 7, "speed_km_per_s": 1.5, "lifetime_ps": 92, "percent_of_heat": 1.1}, {"branch": 2, "at": "q = (1/17, 1/17, 0)", "equivalent_wavevectors": 4, "frequency_cm-1": 11, "speed_km_per_s": 1.5, "lifetime_ps": 38, "percent_of_heat": 0.9}], "heat_capacity_weighted_anharmonic_linewidth_percent_of_frequency": 6.1, "that_linewidth_without_four_phonon_scattering_percent": 2.9, "cubic_forces_at_classical_thermal_displacements_percent_of_harmonic": 25, "four_phonon_percent_of_heat_carrying_phonons_scattering": 49, "tunnelling_percent_of_conductivity": 11}, "structure": {"cell": {"a": 4.336, "c": 6.105}, "sites": [["Hg", "1a", 0, 0, 0], ["Cd", "1c", 0.5, 0.5, 0.5], ["Se", "2g", 0, 0.5, 0.2529]], "relaxed_in": "r²SCAN+rVV10", "starting_structure": "a calculated one from the Materials Project"}, "ground_state": {"method": "r²SCAN+rVV10", "program": "dft", "energy_above_hull_meV_per_atom": 17, "magnetic_order": "none"}, "notes_on_the_results": {"notes": ["The conductivity would be 156% higher without four-phonon scattering, and 2% lower in the relaxation-time approximation. The rise without four-phonon scattering is more than those collisions' share suggests, partly since it rests on modes with little other scattering, which are sampled coarsely.", "Our own correction for the longest sound waves, which phono3py's mesh samples poorly, gives 5% of the conductivity.", "The grains' walls are taken to scatter every phonon. The conductivity in grains includes 0.08 W/(m K) of tunnelling, which was calculated again with the walls' scattering added to the modes' widths. The values by axis within one grain include tunnelling.", "Tunnelling isn't calculated again for the mean values without four-phonon scattering and with one isotope of each element, but is held at 0.08 W/(m K).", "By the fitted force constants, the lowest optical mode at Γ is 21 cm⁻¹, moving the atoms mostly perpendicular to c, with 39% of its kinetic energy on Hg, 38% on Cd and 22% on Se; and the lowest mode of the waves that double the cell, at M, is 5 cm⁻¹, moving the atoms mostly along c, with 86% of its kinetic energy on Hg and 14% on Se. Under 40 cm⁻¹ the fit can be off by tens of cm⁻¹, and can hide a weak instability. A mode can be low because its atoms are heavy, so these shares needn't show which atom is held most loosely.", "At 300 K its phonons are strongly damped. Heat then also shifts their frequencies, which is left out, and can change the value by a third or more.", "In its harmonic spectrum, by frozen waves, a mode at Γ or on the zone's boundary is too soft, beside the calculation's noise, to be sure of its frequency or that it's real.", "The remaining notes are on the crystal's structure and ground state.", "In r²SCAN+rVV10, a gap as narrow as this crystal's is often half the real one, or less."]}, "run_times": {"this_property": ["Drawing of randomly displaced supercells: 1 s on 4 vCPUs (Intel Xeon).", "r²SCAN+rVV10 single point, 132 runs: from 9 s (16 atoms, 3×3×3 k-mesh) to 64 s (32 atoms, 4×4×4 k-mesh) on 16 vCPUs (AMD EPYC), summing to 47 min.", "phono3py and FourPhonon, phonon Boltzmann transport with three-phonon scattering and randomly sampled four-phonon processes, after a fit of force constants to given forces (4 atoms, 3,757 three-phonon q-points): 2.3 min on 16 vCPUs (AMD EPYC).", "Together these used 13 vCPU-hours."]}}